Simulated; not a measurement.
{"formula": "Ti4CuGa", "space_group": "Cmmm", "property": "optical response and colour of a metal", "method": {"name": "r²SCAN", "program": "dft", "known_error": "In our tests on 21 metals, its reflectance near 633 nm missed the measured one by 4 percentage points in the median, but by 19 to 28 in copper, TiN and AuAl₂, and in an earlier test by 38 in VN."}, "notes": ["The spectrum is that of independent particles, without local fields or spin–orbit coupling. The free electrons' damping isn't calculated, but taken as 0.1 eV. The transitions between bands are smeared by 0.1 eV, and their lifetimes, which would smooth peaks and dips, are left out.", "A reflectance is a flat surface's at normal incidence, and the colour is that of its mirror reflection in daylight. They and ε are means over polarisations. The film is free-standing and has that mean ε, and the sunlight is AM1.5G. The sphere is far smaller than the wavelength, and a value for a range is a mean over photon energy. The dip is the lowest clear local minimum from 390 to 750 nm, and its place is only rough.", "The lowest plasmon is taken as the first energy at which ε₁ rises through zero with an ε₂ under 2, or under 5 if that zero is sharp. The strongest peak of energy loss can lie far higher. Over 8 eV ε₁ often grazes zero, so the plasmon can be many eV wide, and another zero could have counted. Its energy hasn't been tested against measurement."], "structure": {"cell": {"a": 4.27, "b": 10.393, "c": 4.277}, "sites": [["Ti", "4i", 0, 0.3378, 0], ["Ti", "4j", 0, 0.1624, 0.5], ["Cu", "2a", 0, 0, 0], ["Ga", "2c", 0.5, 0, 0.5]], "relaxed_in": "r²SCAN", "starting_structure": "a calculated one from the Alexandria database"}, "values": {"unscreened_plasma_energy_of_free_electrons_eV": 3.12, "least_unscreened_plasma_energy_over_polarisations_eV": 2.99, "polarisation_of_plasmon_and_onset": "none, as they are those of the mean ε", "lowest_plasmon_eV": 16.39, "interband_onset_eV": null, "reflectance_percent": {"450 nm": 51, "550 nm": 56, "633 nm": 58, "650 nm": 59}, "permittivity_at_633_nm": {"ε1": -0.24, "ε2": 26}, "dip_in_reflectance": {"wavelength_nm": 400, "reflectance_percent": 46}, "interband_ε2": {"0.5 eV": 23, "0.75 eV": 21, "1 eV": 30, "1.25 eV": 28, "1.5 eV": 28, "2 eV": 25, "3 eV": 13, "5 eV": 7.2}, "plasmonic_quality_−ε1/ε2_at_633_nm": 0.01, "colour_CIELAB": {"L*": 79, "a*": -1, "b*": 5, "C*": 5}, "sunlight_absorbed_by_an_opaque_piece_percent": 45, "daylight_through_a_10_nm_film_percent": 20, "width_of_hyperbolic_range_eV": 0.0, "absorption_of_a_small_sphere_in_water_um2_per_um3": {"400 to 700 nm": 14, "700 to 1350 nm": 3.9}, "mean_interband_ε2_from_800_to_2500_nm": 26}, "ground_state": {"method": "r²SCAN", "program": "dft", "energy_above_hull_meV_per_atom": 51, "magnetic_order": "none"}, "notes_on_the_results": {"notes": ["The free electrons' plasma energy is 3.12 eV (3.2 along a, 3.0 along b and 3.2 along c). The mean ε₁ first rises through zero at 0.64 eV, but with an ε₂ of 22 that is too damped to count as a plasmon. The lowest zero that is sharp, or has little loss, is the plasmon at 16.39 eV.", "Up to 8 eV, the mean ε₂ of the transitions between bands has a local peak of 30 at 1.8 eV. It is already over 1 at 0.3 eV, the lowest energy that is looked at, so no onset is given. A clear window, in which it stays under 1 just above the plasmon, is looked for only where the plasmon lies under 5 eV.", "At 633 nm, by axis, ε is 0.92 + 28i along a, 1.6 + 27i along b and −3.3 + 25i along c. Depending on the polarisation, it reflects 58% along a, 57% along b and 60% along c, a contrast of 2 points by the unrounded values.", "The absorption of a small sphere of it in water has no strong, clear peak between 0.5 and 5 eV, but rises to 71 μm² per μm³ by 5 eV. The sphere's plasmon needs ε₁ near −3.5 and a small ε₂.", "From 2.13 eV to 2.63 eV, ε₁ is negative for one polarisation and positive for another, and that is the widest of several such stretches. But to count as hyperbolic it has to be larger in size than ε₂ in both, and no such range is 0.05 eV wide. Within that stretch it comes nearest at 2.52 eV, where ε is −2.5 + 18i along a, 1.4 + 19i along b and −2.8 + 17i along c."]}, "run_times": {"this_property": ["r²SCAN single point with independent-particle optics (6 atoms, 600 k-points, 300-point k-mesh for the optics, 92 bands, k·p interpolation between the k-points): 1.7 min on 4 vCPUs (Intel Xeon)."]}}